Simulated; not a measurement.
{"series": "dissociative adsorption, as the crystal changes (reaction: SbH₃(g) → SbH₂* + H*; face: (001)-2×1; cover of the other sites: none; site: the two atoms of one dimer)", "what_changes": "the crystal", "about": "These values are gathered from the members' own records, and the series may have further members that aren't given here. A pair of members is compared in the methods that have both. The methods disagree on it if two put it in opposite orders, each by more than any stated margin, and it's otherwise too close to tell if one is within that margin. Signs are counted likewise. A percentage is null where the mean size is within the margin. Agreement between methods doesn't show that they're right.", "quantities": [{"quantity": "the barrier from the lowest earlier minimum on the surface to the saddle, in eV", "methods_and_checks": ["Plane-wave PAW DFT on slabs in the DFT code, with no zero-point terms. A learned potential proposed the structures, r²SCAN+rVV10 converged them, and any other method is a single point on those. This sort of step missed our check against measurements. Against 3 measured activation energies of hydrides' and HCl's sticking on Si(001) and Ge(001), with zero-point terms added and the lowest of our mechanisms for each, r²SCAN+rVV10 was off by 0.33 eV on average (98% of their mean size), and too low in each. On the same structures the error was 0.26 eV (77%) in HSE06-D3(BJ), 0.21 eV (62%) in rev-vdW-DF2, 0.19 eV (57%) in RPBE. An apparent activation energy of sticking is only a rough measure of the saddle's energy from the gas. RPBE has no dispersion term, so can put a state that dispersion binds, as it does a large adsorbed molecule, far too high. The methods' agreement is therefore also counted without it."], "members": [{"member": "Ge, at the two atoms of one dimer (bare Ge and bare Ge)", "note": "Its own record lists a doubt.", "r²SCAN+rVV10": 0.61, "HSE06-D3(BJ)": 0.69, "rev-vdW-DF2": 0.62, "RPBE": 0.61}, {"member": "Si, at the two atoms of one dimer (bare Si and bare Si)", "note": "Its own record lists a doubt.", "r²SCAN+rVV10": 0.51, "HSE06-D3(BJ)": 0.59, "rev-vdW-DF2": 0.49, "RPBE": 0.46}], "agreement": {"margin": 0.03, "all methods but RPBE": {"on_each_member's_sign": {"agree": 2, "disagree": 0}, "on_each_pair's_order": {"agree": 1, "disagree": 0}}, "all methods": {"on_each_member's_sign": {"agree": 2, "disagree": 0}, "on_each_pair's_order": {"agree": 1, "disagree": 0}}, "HSE06-D3(BJ) against r²SCAN+rVV10": {"on_each_member's_sign": {"agree": 2, "disagree": 0}, "on_each_pair's_order": {"agree": 1, "disagree": 0}, "mean_difference": 0.08, "mean_absolute_difference_as_percent_of_the_mean_size": 14.3, "mean_absolute_difference_in_changes_between_members_as_percent_of_their_mean_size": 0.0}, "rev-vdW-DF2 against r²SCAN+rVV10": {"on_each_member's_sign": {"agree": 2, "disagree": 0}, "on_each_pair's_order": {"agree": 1, "disagree": 0}, "mean_difference": -0.005, "mean_absolute_difference_as_percent_of_the_mean_size": 2.7, "mean_absolute_difference_in_changes_between_members_as_percent_of_their_mean_size": 30.0}, "RPBE against r²SCAN+rVV10": {"on_each_member's_sign": {"agree": 2, "disagree": 0}, "on_each_pair's_order": {"agree": 1, "disagree": 0}, "mean_difference": -0.025, "mean_absolute_difference_as_percent_of_the_mean_size": 4.5, "mean_absolute_difference_in_changes_between_members_as_percent_of_their_mean_size": 50.0}}}, {"quantity": "the largest rise on the whole way from the reactants to the products, any desorption included, in eV", "methods_and_checks": ["Plane-wave PAW DFT on slabs in the DFT code, with no zero-point terms. A learned potential proposed the structures, r²SCAN+rVV10 converged them, and any other method is a single point on those. This sort of step missed our check against measurements. Against 3 measured activation energies of hydrides' and HCl's sticking on Si(001) and Ge(001), with zero-point terms added and the lowest of our mechanisms for each, r²SCAN+rVV10 was off by 0.33 eV on average (98% of their mean size), and too low in each. On the same structures the error was 0.26 eV (77%) in HSE06-D3(BJ), 0.21 eV (62%) in rev-vdW-DF2, 0.19 eV (57%) in RPBE. An apparent activation energy of sticking is only a rough measure of the saddle's energy from the gas. RPBE has no dispersion term, so can put a state that dispersion binds, as it does a large adsorbed molecule, far too high. The methods' agreement is therefore also counted without it."], "members": [{"member": "Ge, at the two atoms of one dimer (bare Ge and bare Ge)", "note": "Its own record lists a doubt.", "r²SCAN+rVV10": 0.61, "HSE06-D3(BJ)": 0.69, "rev-vdW-DF2": 0.62, "RPBE": 0.61}, {"member": "Si, at the two atoms of one dimer (bare Si and bare Si)", "note": "Its own record lists a doubt.", "r²SCAN+rVV10": 0.51, "HSE06-D3(BJ)": 0.59, "rev-vdW-DF2": 0.49, "RPBE": 0.46}], "agreement": {"margin": 0.03, "all methods but RPBE": {"on_each_member's_sign": {"agree": 2, "disagree": 0}, "on_each_pair's_order": {"agree": 1, "disagree": 0}}, "all methods": {"on_each_member's_sign": {"agree": 2, "disagree": 0}, "on_each_pair's_order": {"agree": 1, "disagree": 0}}, "HSE06-D3(BJ) against r²SCAN+rVV10": {"on_each_member's_sign": {"agree": 2, "disagree": 0}, "on_each_pair's_order": {"agree": 1, "disagree": 0}, "mean_difference": 0.08, "mean_absolute_difference_as_percent_of_the_mean_size": 14.3, "mean_absolute_difference_in_changes_between_members_as_percent_of_their_mean_size": 0.0}, "rev-vdW-DF2 against r²SCAN+rVV10": {"on_each_member's_sign": {"agree": 2, "disagree": 0}, "on_each_pair's_order": {"agree": 1, "disagree": 0}, "mean_difference": -0.005, "mean_absolute_difference_as_percent_of_the_mean_size": 2.7, "mean_absolute_difference_in_changes_between_members_as_percent_of_their_mean_size": 30.0}, "RPBE against r²SCAN+rVV10": {"on_each_member's_sign": {"agree": 2, "disagree": 0}, "on_each_pair's_order": {"agree": 1, "disagree": 0}, "mean_difference": -0.025, "mean_absolute_difference_as_percent_of_the_mean_size": 4.5, "mean_absolute_difference_in_changes_between_members_as_percent_of_their_mean_size": 50.0}}}, {"quantity": "the saddle's energy from the gas, in eV", "methods_and_checks": ["Plane-wave PAW DFT on slabs in the DFT code, with no zero-point terms. A learned potential proposed the structures, r²SCAN+rVV10 converged them, and any other method is a single point on those. This sort of step missed our check against measurements. Against 3 measured activation energies of hydrides' and HCl's sticking on Si(001) and Ge(001), with zero-point terms added and the lowest of our mechanisms for each, r²SCAN+rVV10 was off by 0.33 eV on average (98% of their mean size), and too low in each. On the same structures the error was 0.26 eV (77%) in HSE06-D3(BJ), 0.21 eV (62%) in rev-vdW-DF2, 0.19 eV (57%) in RPBE. An apparent activation energy of sticking is only a rough measure of the saddle's energy from the gas. RPBE has no dispersion term, so can put a state that dispersion binds, as it does a large adsorbed molecule, far too high. The methods' agreement is therefore also counted without it."], "members": [{"member": "Ge, at the two atoms of one dimer (bare Ge and bare Ge)", "note": "Its own record lists a doubt.", "r²SCAN+rVV10": -0.22, "HSE06-D3(BJ)": -0.33, "rev-vdW-DF2": -0.01, "RPBE": 0.42}, {"member": "Si, at the two atoms of one dimer (bare Si and bare Si)", "note": "Its own record lists a doubt.", "r²SCAN+rVV10": -0.45, "HSE06-D3(BJ)": -0.62, "rev-vdW-DF2": -0.32, "RPBE": 0.1}], "agreement": {"margin": 0.03, "all methods but RPBE": {"on_each_member's_sign": {"agree": 1, "disagree": 0, "too_close_to_tell": 1}, "on_each_pair's_order": {"agree": 1, "disagree": 0}}, "all methods": {"on_each_member's_sign": {"agree": 0, "disagree": 2}, "on_each_pair's_order": {"agree": 1, "disagree": 0}}, "HSE06-D3(BJ) against r²SCAN+rVV10": {"on_each_member's_sign": {"agree": 2, "disagree": 0}, "on_each_pair's_order": {"agree": 1, "disagree": 0}, "mean_difference": -0.14, "mean_absolute_difference_as_percent_of_the_mean_size": 41.8, "mean_absolute_difference_in_changes_between_members_as_percent_of_their_mean_size": 26.1}, "rev-vdW-DF2 against r²SCAN+rVV10": {"on_each_member's_sign": {"agree": 1, "disagree": 0, "too_close_to_tell": 1}, "on_each_pair's_order": {"agree": 1, "disagree": 0}, "mean_difference": 0.17, "mean_absolute_difference_as_percent_of_the_mean_size": 50.7, "mean_absolute_difference_in_changes_between_members_as_percent_of_their_mean_size": 34.8}, "RPBE against r²SCAN+rVV10": {"on_each_member's_sign": {"agree": 0, "disagree": 2}, "on_each_pair's_order": {"agree": 1, "disagree": 0}, "mean_difference": 0.595, "mean_absolute_difference_as_percent_of_the_mean_size": 177.6, "mean_absolute_difference_in_changes_between_members_as_percent_of_their_mean_size": 39.1}}}, {"quantity": "the adsorption energy, in eV", "methods_and_checks": ["Plane-wave PAW DFT on slabs in the DFT code, with no zero-point terms. A learned potential proposed the structures, r²SCAN+rVV10 converged them, and any other method is a single point on those. This sort of step missed our check against measurements. Against 3 measured activation energies of hydrides' and HCl's sticking on Si(001) and Ge(001), with zero-point terms added and the lowest of our mechanisms for each, r²SCAN+rVV10 was off by 0.33 eV on average (98% of their mean size), and too low in each. On the same structures the error was 0.26 eV (77%) in HSE06-D3(BJ), 0.21 eV (62%) in rev-vdW-DF2, 0.19 eV (57%) in RPBE. An apparent activation energy of sticking is only a rough measure of the saddle's energy from the gas. RPBE has no dispersion term, so can put a state that dispersion binds, as it does a large adsorbed molecule, far too high. The methods' agreement is therefore also counted without it."], "members": [{"member": "Ge, at the two atoms of one dimer (bare Ge and bare Ge)", "note": "Its own record lists a doubt.", "r²SCAN+rVV10": -0.82, "HSE06-D3(BJ)": -1.01, "rev-vdW-DF2": -0.63, "RPBE": -0.19}, {"member": "Si, at the two atoms of one dimer (bare Si and bare Si)", "note": "Its own record lists a doubt.", "r²SCAN+rVV10": -0.96, "HSE06-D3(BJ)": -1.21, "rev-vdW-DF2": -0.81, "RPBE": -0.36}], "agreement": {"margin": 0.03, "all methods but RPBE": {"on_each_member's_sign": {"agree": 2, "disagree": 0}, "on_each_pair's_order": {"agree": 1, "disagree": 0}}, "all methods": {"on_each_member's_sign": {"agree": 2, "disagree": 0}, "on_each_pair's_order": {"agree": 1, "disagree": 0}}, "HSE06-D3(BJ) against r²SCAN+rVV10": {"on_each_member's_sign": {"agree": 2, "disagree": 0}, "on_each_pair's_order": {"agree": 1, "disagree": 0}, "mean_difference": -0.22, "mean_absolute_difference_as_percent_of_the_mean_size": 24.7, "mean_absolute_difference_in_changes_between_members_as_percent_of_their_mean_size": 42.9}, "rev-vdW-DF2 against r²SCAN+rVV10": {"on_each_member's_sign": {"agree": 2, "disagree": 0}, "on_each_pair's_order": {"agree": 1, "disagree": 0}, "mean_difference": 0.17, "mean_absolute_difference_as_percent_of_the_mean_size": 19.1, "mean_absolute_difference_in_changes_between_members_as_percent_of_their_mean_size": 28.6}, "RPBE against r²SCAN+rVV10": {"on_each_member's_sign": {"agree": 2, "disagree": 0}, "on_each_pair's_order": {"agree": 1, "disagree": 0}, "mean_difference": 0.615, "mean_absolute_difference_as_percent_of_the_mean_size": 69.1, "mean_absolute_difference_in_changes_between_members_as_percent_of_their_mean_size": 21.4}}}, {"quantity": "the reaction energy, in eV", "methods_and_checks": ["Plane-wave PAW DFT on slabs in the DFT code, with no zero-point terms. A learned potential proposed the structures, r²SCAN+rVV10 converged them, and any other method is a single point on those. This sort of step missed our check against measurements. Against 3 measured activation energies of hydrides' and HCl's sticking on Si(001) and Ge(001), with zero-point terms added and the lowest of our mechanisms for each, r²SCAN+rVV10 was off by 0.33 eV on average (98% of their mean size), and too low in each. On the same structures the error was 0.26 eV (77%) in HSE06-D3(BJ), 0.21 eV (62%) in rev-vdW-DF2, 0.19 eV (57%) in RPBE. An apparent activation energy of sticking is only a rough measure of the saddle's energy from the gas. RPBE has no dispersion term, so can put a state that dispersion binds, as it does a large adsorbed molecule, far too high. The methods' agreement is therefore also counted without it."], "members": [{"member": "Ge, at the two atoms of one dimer (bare Ge and bare Ge)", "note": "Its own record lists a doubt.", "r²SCAN+rVV10": -1.97, "HSE06-D3(BJ)": -2.09, "rev-vdW-DF2": -1.59, "RPBE": -1.16}, {"member": "Si, at the two atoms of one dimer (bare Si and bare Si)", "note": "Its own record lists a doubt.", "r²SCAN+rVV10": -2.68, "HSE06-D3(BJ)": -2.8, "rev-vdW-DF2": -2.43, "RPBE": -1.98}], "agreement": {"margin": 0.03, "all methods but RPBE": {"on_each_member's_sign": {"agree": 2, "disagree": 0}, "on_each_pair's_order": {"agree": 1, "disagree": 0}}, "all methods": {"on_each_member's_sign": {"agree": 2, "disagree": 0}, "on_each_pair's_order": {"agree": 1, "disagree": 0}}, "HSE06-D3(BJ) against r²SCAN+rVV10": {"on_each_member's_sign": {"agree": 2, "disagree": 0}, "on_each_pair's_order": {"agree": 1, "disagree": 0}, "mean_difference": -0.12, "mean_absolute_difference_as_percent_of_the_mean_size": 5.2, "mean_absolute_difference_in_changes_between_members_as_percent_of_their_mean_size": 0.0}, "rev-vdW-DF2 against r²SCAN+rVV10": {"on_each_member's_sign": {"agree": 2, "disagree": 0}, "on_each_pair's_order": {"agree": 1, "disagree": 0}, "mean_difference": 0.315, "mean_absolute_difference_as_percent_of_the_mean_size": 13.5, "mean_absolute_difference_in_changes_between_members_as_percent_of_their_mean_size": 18.3}, "RPBE against r²SCAN+rVV10": {"on_each_member's_sign": {"agree": 2, "disagree": 0}, "on_each_pair's_order": {"agree": 1, "disagree": 0}, "mean_difference": 0.755, "mean_absolute_difference_as_percent_of_the_mean_size": 32.5, "mean_absolute_difference_in_changes_between_members_as_percent_of_their_mean_size": 15.5}}}]}